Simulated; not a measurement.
{"formula": "C10H9BrN2O3", "space_group": "P-1", "property": "band gap", "method": {"name": "HSE06, without phonons or spin–orbit coupling, but for the values that name the coupling", "program": "dft", "known_error": ""}, "notes": ["Coordinates of k are in the reciprocal axes of the conventional cell."], "structure": {"cell": {"a": 6.954, "b": 6.807, "c": 11.019, "alpha": 77.06, "beta": 86.83, "gamma": 78.32}, "sites": [["C", "2i", 0.01, 0.2466, 0.0521], ["C", "2i", 0.0559, 0.7132, 0.7368], ["C", "2i", 0.0771, 0.2419, 0.1698], ["C", "2i", 0.0893, 0.7432, 0.3766], ["C", "2i", 0.1269, 0.1865, 0.6399], ["C", "2i", 0.1907, 0.7047, 0.9732], ["C", "2i", 0.2155, 0.17, 0.7596], ["C", "2i", 0.2551, 0.6635, 0.7629], ["C", "2i", 0.3232, 0.6596, 0.8801], ["C", "2i", 0.4305, 0.1083, 0.7756], ["H", "2i", 0.0023, 0.7202, 0.6451], ["H", "2i", 0.1182, 0.5813, 0.4254], ["H", "2i", 0.1408, 0.831, 0.4352], ["H", "2i", 0.1708, 0.7565, 0.2893], ["H", "2i", 0.2324, 0.1991, 0.1902], ["H", "2i", 0.2422, 0.7064, 0.0638], ["H", "2i", 0.296, 0.1533, 0.981], ["H", "2i", 0.4795, 0.6231, 0.898], ["H", "2i", 0.4381, 0.0764, 0.6097], ["O", "2i", 0.2315, 0.1444, 0.5501], ["O", "2i", 0.4662, 0.9453, 0.3199], ["O", "2i", 0.4892, 0.8954, 0.1271], ["N", "2i", 0.0914, 0.2135, 0.8493], ["N", "2i", 0.149, 0.2018, 0.9603], ["Br", "2i", 0.4413, 0.6016, 0.638]], "relaxed_in": "r²SCAN+rVV10", "starting_structure": "a measured one from the Crystallography Open Database"}, "values": {"band_gap_eV": 2.88, "gap_type": "direct", "valence_top_at": "zone-boundary point k = (0.5, 0.5, 0)", "conduction_bottom_at": "zone-boundary point k = (0.5, 0.5, 0)", "least_direct_gap_eV": 2.88, "band_gap_with_spin_orbit_eV": 2.88}, "ground_state": {"method": "r²SCAN+rVV10", "program": "dft", "energy_above_hull_meV_per_atom": 301, "band_gap_eV": 2.19, "magnetic_order": "none"}, "notes_on_the_results": {"notes": ["Spin–orbit coupling doesn't change the gap in r²SCAN on this structure, and so is taken not to change HSE06's.", "The remaining notes are on the crystal's structure and ground state.", "Its volume ends 8% smaller than in the measured structure from which it began. The calculation leaves out thermal and zero-point expansion."]}, "run_times": {"this_property": ["HSE06 single point with band energies (50 atoms, 24 k-points, bands at 5 k-points): 46 s on 32 vCPUs (Intel Xeon).", "r²SCAN single point, 2 runs (50 atoms): 15 s (24 k-points) and 30 s (90 k-points) on 16 vCPUs (Intel Xeon).", "r²SCAN single point with band energies, 2 runs (50 atoms, 24 k-points): 23 s (bands at 60 k-points) and 27 s (bands at 105 k-points) on 16 vCPUs (Intel Xeon).", "r²SCAN+SOC single point with band energies (50 atoms, 24 k-points, with a search for the band edges over many further k-points): 65 s on 16 vCPUs (Intel Xeon).", "Together these used 67 vCPU-minutes.", "Of these, the runs added for a study of the band edges with spin–orbit coupling (methods run: r²SCAN, r²SCAN+SOC) used 43 vCPU-minutes.", "A calculation may also rest on runs that weren't added for it."]}}